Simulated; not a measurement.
{"formula": "BaSrMg2F8", "space_group": "I-4", "property": "phonon spectrum", "method": {"name": "harmonic phonons by finite displacements in r²SCAN", "program": "The DFT code for the forces and phonopy 4.13 for the interpolation, with our own scripts for the force constants and sums", "known_error": "In our tests of r²SCAN on insulators without moments, the highest optical frequency at Γ, without any longitudinal shift, was typically 1.3% from the measured one (91 crystals) and the entropy at 298 K 1.2% (62), with nine in ten within about 6 and 4%, but one soft polar mode was 30% too low."}, "notes": ["The force constants are from frozen waves at 4 distinct wavevectors, on a superlattice that is at least 11 Å across.", "The LO–TO splitting is from Born charges and ε∞ found by perturbation theory with r²SCAN.", "The optical frequencies at Γ are without the shift of the longitudinal modes.", "The sums over the modes are given whether or not the crystal survives to each temperature, and leave out anharmonicity and thermal expansion.", "An instability between the calculated wavevectors could be missed, as could a weak one to a uniform strain.", "The Debye temperature is that of a Debye spectrum with the same mean frequency, and can lie far from the usual one, which rests on the sound waves.", "The dispersion's lines are in the reciprocal axes of the conventional cell, and run from Γ up to the wave that doubles the primitive cell. A point with * is interpolated, which is least sure for the lowest branches, and can make a real mode imaginary. At ζ = 0 the longitudinal modes have their shift for that direction.", "Wavevectors q are in the reciprocal axes of the conventional cell.", "The remaining notes are on the crystal's structure and ground state.", "The gap of a halide in r²SCAN is typically 25 to 35% too narrow, by our tests."], "values": {"has_imaginary_modes": false, "highest_frequency_cm-1": 599, "optical_frequencies_at_gamma_cm-1": [67, 67, 69, 105, 105, 124, 130, 139, 139, 157, 162, 175, 202, 202, 204, 225, 225, 230, 246, 246, 276, 276, 283, 300, 319, 438, 450, 476, 506, 513, 513, 529, 529], "highest_longitudinal_frequency_at_gamma_cm-1": 599, "frequencies_at_zone_boundary_cm-1": {"q = (1/2, 0, 1/2)": [28, 51, 72, 82, 97, 103, 109, 118, 132, 135, 137, 142, 153, 155, 180, 189, 205, 210, 218, 225, 240, 243, 258, 273, 281, 287, 304, 319, 442, 450, 484, 496, 514, 522, 534, 586], "q = (0, 0, 1)": [53, 53, 61, 61, 82, 89, 89, 100, 112, 129, 132, 132, 157, 175, 181, 181, 204, 212, 236, 236, 247, 256, 259, 259, 273, 273, 328, 329, 440, 448, 511, 511, 528, 532, 533, 533], "q = (1/2, 1/2, 0)": [54, 68, 70, 75, 92, 93, 95, 109, 114, 124, 130, 143, 146, 150, 175, 191, 216, 218, 220, 224, 235, 243, 281, 287, 289, 296, 296, 311, 438, 446, 488, 495, 522, 534, 536, 547]}, "dispersion_cm-1": {"(ζ, 0, 0)": {"ζ = 0": [0, 0, 0, 67, 69, 90, 105, 122, 124, 130, 139, 141, 157, 162, 175, 202, 204, 218, 225, 230, 232, 246, 272, 276, 283, 288, 300, 319, 438, 450, 476, 506, 513, 523, 529, 599], "ζ = 1/2*": [38, 61, 68, 79, 89, 100, 107, 121, 123, 131, 136, 154, 157, 171, 175, 182, 193, 211, 219, 228, 243, 245, 256, 273, 283, 285, 299, 321, 442, 450, 485, 496, 514, 523, 535, 586], "ζ = 1": [53, 53, 61, 61, 82, 89, 89, 100, 112, 129, 132, 132, 157, 175, 181, 181, 204, 212, 236, 236, 247, 256, 259, 259, 273, 273, 328, 329, 440, 448, 511, 511, 528, 532, 533, 533]}, "(ζ, ζ, 0)": {"ζ = 0": [0, 0, 0, 67, 69, 90, 105, 122, 124, 130, 139, 141, 157, 162, 175, 202, 204, 218, 225, 230, 232, 246, 272, 276, 283, 288, 300, 319, 438, 450, 476, 506, 513, 523, 529, 599], "ζ = 1/4*": [33, 48, 71, 83, 86, 95, 109, 115, 117, 135, 138, 146, 153, 159, 170, 182, 207, 211, 222, 227, 235, 257, 261, 276, 279, 292, 302, 317, 441, 449, 483, 499, 518, 520, 533, 583], "ζ = 1/2": [54, 68, 70, 75, 92, 93, 95, 109, 114, 124, 130, 143, 146, 150, 175, 191, 216, 218, 220, 224, 235, 243, 281, 287, 289, 296, 296, 311, 438, 446, 488, 495, 522, 534, 536, 547]}, "(0, 0, ζ)": {"ζ = 0": [0, 0, 0, 67, 67, 69, 105, 105, 124, 139, 139, 150, 157, 167, 202, 202, 202, 204, 225, 225, 230, 246, 246, 276, 276, 296, 319, 338, 438, 450, 505, 513, 513, 529, 529, 549], "ζ = 1/2*": [33, 33, 62, 62, 63, 78, 106, 106, 109, 130, 130, 149, 161, 174, 192, 192, 195, 217, 224, 232, 232, 253, 253, 275, 275, 284, 322, 335, 439, 449, 512, 512, 513, 531, 531, 544], "ζ = 1": [53, 53, 61, 61, 82, 89, 89, 100, 112, 129, 132, 132, 157, 175, 181, 181, 204, 212, 236, 236, 247, 256, 259, 259, 273, 273, 328, 329, 440, 448, 511, 511, 528, 532, 533, 533]}}, "density_of_states": {"bin_width_cm-1": 40, "percent_of_modes": [1, 10, 12, 14, 8, 13, 9, 9, 1, 0, 1, 4, 8, 6, 2]}, "mean_frequency_cm-1": 249, "mean_frequency_by_element_cm-1": {"Ba": 113, "Sr": 142, "Mg": 349, "F": 254}, "debye_temperature_of_the_mean_frequency_K": 477, "widest_gap_cm-1": 100, "branch_groups": [{"branches": 28, "range_cm-1": [0, 338], "kinetic_energy_percent": {"F": 68, "Mg": 11, "Ba": 11, "Sr": 11}}, {"branches": 2, "range_cm-1": [438, 450], "kinetic_energy_percent": {"F": 98}}, {"branches": 6, "range_cm-1": [476, 599], "kinetic_energy_percent": {"F": 50, "Mg": 49}}], "zero_point_energy_meV_per_atom": 46.3, "vibrational_free_energy_meV_per_atom": {"50 K": 46, "100 K": 43, "200 K": 28, "298 K": 4, "600 K": -111, "1000 K": -320}, "vibrational_entropy_J_per_K_mol_atoms": {"50 K": 2.9, "100 K": 8.8, "200 K": 19.6, "298 K": 27.7, "600 K": 43.7, "1000 K": 56.1}, "isochoric_heat_capacity_J_per_K_mol_atoms": {"50 K": 5.4, "100 K": 12.0, "200 K": 18.8, "298 K": 21.5, "600 K": 24.0, "1000 K": 24.6}, "isochoric_specific_heat_at_298_K_J_per_g_K": 0.608, "mean_on_site_force_constant_N_per_m": {"Ba": 140, "Sr": 128, "Mg": 222, "F": 95}, "rms_displacement_along_one_axis_at_298_K_Å": {"Ba": 0.107, "Sr": 0.109, "Mg": 0.125, "F": 0.154}, "rms_displacement_along_one_axis_at_0_K_Å": {"Ba": 0.039, "Sr": 0.042, "Mg": 0.057, "F": 0.072}, "rms_displacement_by_axis_at_298_K_Å": {"Ba": {"c": 0.094, "perpendicular to c": 0.112}, "Sr": {"c": 0.097, "perpendicular to c": 0.115}, "Mg": {"c": 0.148, "perpendicular to c": 0.112}, "F": {"c": 0.143, "perpendicular to c": 0.159}}}, "structure": {"cell": {"a": 5.538, "c": 11.938}, "sites": [["Ba", "2a", 0, 0, 0], ["Sr", "2c", 0, 0.5, 0.25], ["Mg", "2b", 0, 0, 0.5], ["Mg", "2d", 0, 0.5, 0.75], ["F", "8g", 0.1442, 0.2478, 0.4137], ["F", "8g", 0.1668, 0.744, 0.8289]], "relaxed_in": "r²SCAN", "starting_structure": "a calculated one from the Alexandria database"}, "ground_state": {"method": "r²SCAN", "program": "dft", "energy_above_hull_meV_per_atom": 88, "magnetic_order": "none"}, "notes_on_the_results": {"notes": ["The zone's boundary is listed only where a wave doubles the cell. The softest mode there has 53% of its kinetic energy on F, 17% on Sr, 16% on Ba and 14% on Mg. F moves furthest."]}, "run_times": {"this_property": ["r²SCAN single point, 85 runs: from 8 s (12 atoms, 4×4×4 k-mesh) to 55 s (24 atoms, 32 k-points) on 4 vCPUs, summing to 38 min.", "r²SCAN DFPT permittivity and Born charges with their ground state (12 atoms, 4×4×4 k-mesh, further k-points of its own for the field's response): 9 s on 16 vCPUs (AMD EPYC).", "phonopy, phonon spectrum and thermal properties from given force constants (12 atoms): 6 s on 4 vCPUs (AMD EPYC).", "phonopy, phonon density of states from given force constants (12 atoms): 4 s on 4 vCPUs (AMD EPYC).", "phonopy, phonon dispersion from given force constants (12 atoms): 2 s on 4 vCPUs (AMD EPYC).", "Together these used 2.6 vCPU-hours."]}}